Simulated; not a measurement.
{"formula": "Y6WO12", "space_group": "R-3", "property": "point defect", "of": {"defect": "Cr on W's site"}, "method": {"name": "HSE06 supercell at one k-point, with the atoms held where r²SCAN left them after a search in PBEsol, and corrected for its size", "program": "VASP 6.6.1, with our DFT code for the band gap and the permittivities, and pydefect 0.10.1 for the correction", "known_error": "Twelve levels of V to Ni in five semiconductors, none an oxide or halide, lay 0.2 eV too near the valence band on average and up to 0.75."}, "notes": ["Charges from +4 to −4 were calculated, in a supercell of 76 atoms whose images lie 9.8 Å apart. There, at one mean-value k-point, away from Γ, VASP relaxed 47 defect structures with PBEsol, and then, with r²SCAN, the best at each charge that the defect held. A relaxation stops, often at its first step in the second functional, once it is predicted to gain under 4 meV more in the first or 8 meV in the second, and that gain is counted. One that runs out of steps may have up to 50 meV left. The size correction (after Kumagai and Oba) uses a static permittivity of 17 to 25 by axis.", "An electron that might trap itself beside it wasn't sought. This Cr has no valence electron left to give once the defect's charge is 0, so at +2 the further holes are on the host's atoms, some of which may have formed a new bond. Only the nearest neighbours are listed, so longer bonds may be left out.", "The remaining notes are on the crystal's structure and ground state.", "In a wide-gap oxide of Ti, V, Nb, Ta, Mo or W, the gap in r²SCAN is typically 0 to 15% below the measured edge of absorption, by our tests."], "caution": "Some of these results are doubtful; see the notes after them.", "values": {"stable_charges": null, "transition_levels": null}, "structure": {"cell": {"a": 9.762, "c": 9.324}, "sites": [["Y", "18f", 0.0419, 0.2545, 0.6439], ["W", "3a", 0, 0, 0], ["O", "18f", 0.0318, 0.2234, 0.4002], ["O", "18f", 0.0374, 0.1824, 0.8878]], "relaxed_in": "r²SCAN", "starting_structure": "a measured one from the Crystallography Open Database"}, "ground_state": {"method": "r²SCAN", "program": "our DFT code", "energy_above_hull_meV_per_atom": 0, "magnetic_order": "none"}, "notes_on_the_results": {"notes": ["The defect's levels aren't settled, since at a charge of −4 a run didn't finish or didn't settle. The study goes on without counting those runs of the defect, so none of the numbers below is settled. That leaves no calculated state at a charge of −4, though one there may be stable. It may lie far lower, so any formation energy below may be far too high, and any charge beyond those that were calculated is a guess.", "VASP then ran HSE06 on seven of the defect's structures and on the perfect cell, with the atoms held. Those are the states that were stable in r²SCAN or might become so, and the hybrid hasn't tested any other charge. The valence-band top is the perfect cell's highest level, moved by r²SCAN's step from its k-point to the true top, and the gap of 4.5 eV is HSE06's by our DFT code. These values leave out spin–orbit coupling, which narrows the ground state's gap by 0.09 eV.", "As the Fermi level rises through the gap, the defect's charge goes from +3 to +2, then −1, then −2, then −3. (+3/+2) lies 0.20 eV above the valence-band top and 4.34 eV below the conduction-band bottom. (+2/−1) lies 1.27 eV above the valence-band top and 3.27 eV below the conduction-band bottom. It takes more than one electron at once (negative U), and there the charge +1 lies 0.31 eV higher and 0 lies 0.34 eV higher. (−1/−2) lies 1.51 eV above the valence-band top and 3.03 eV below the conduction-band bottom. (−2/−3) lies 2.44 eV above the valence-band top and 2.09 eV below the conduction-band bottom.", "Counting from the valence-band top, the study from r²SCAN's energies, in the same gap, has (+3/+2) at 0.58 eV; (+2/0) at 1.17 eV; (0/−1) at 1.64 eV; (−1/−2) at 2.11 eV; (−2/−3) at 2.85 eV.", "At a charge of −1, with one unpaired electron and 87% of the atoms' spin on one Cr, it has 6 O at 1.87 to 1.97 Å, where W had 6 O at 1.94 Å. At a charge of −2, with two unpaired electrons and 94% of the atoms' spin on one Cr, it has 6 O at 1.94 to 2.02 Å, where W had 6 O at 1.94 Å. At a charge of +2, it has 6 O at 1.68 to 2.12 Å, where W had 6 O at 1.94 Å, and lies 0.4 Å off the site, and one O atom has moved 0.7 Å off its site. At a charge of −3, with three unpaired electrons and 98% of the atoms' spin on one Cr, it has 6 O at 2.06 Å, where W had 6 O at 1.94 Å. At a charge of +3, with one unpaired electron and 78% of the atoms' spin on two O, it has 5 O at 1.65 to 2.00 Å, where W had 6 O at 1.94 Å (of which 1 O is now 2.44 Å away), and lies 0.5 Å off the site, and one O atom has moved 1.2 Å off its site.", "At a charge of +3, HSE06 leaves a force of 2.7 eV/Å, net of any in the perfect cell, on an atom, so that state might gain up to some tenths of an eV by relaxing.", "At a charge of −2 and −4 at least one starting structure didn't settle, or rearranged the whole cell, and is left out. Where Cr has a partly filled d or f shell, its levels are less sure, since its structures and spins are r²SCAN's, and a hybrid too can misplace such a shell. That near the valence-band top, and at so high a charge, (+3/+2) may not lie in the gap at all, given the error of the correction for the cell's size."]}, "run_times": {"this_property": ["Our DFT code, r²SCAN single point (19 atoms, 54 k-points): 8 s on 4 vCPUs (Intel Xeon).", "Our DFT code, HSE06 single point with band energies (19 atoms, 3×3×3 k-mesh, bands at 4 k-points): 59 s on 16 vCPUs (AMD EPYC).", "Our DFT code, r²SCAN single point with band energies (19 atoms, 100 k-points, bands at 4 k-points): 12 s on 4 vCPUs (AMD EPYC).", "Our DFT code, r²SCAN DFPT Γ-point phonons, permittivity and Born charges with their ground state (19 atoms, 54 k-points, further k-points of its own for the field's response): 30 s on 16 vCPUs (AMD EPYC).", "pydefect, finite-size charge corrections, 48 runs: 1 to 3 s each on 4 vCPUs, summing to 1.8 min.", "Its runs, timed or not, include those on the perfect crystal, and the semilocal search for the defect's structures."]}}